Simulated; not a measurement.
{"formula": "CaCo(SeO4)2", "space_group": "R-3", "property": "refractive index and optical absorption", "method": {"name": "r²SCAN+U by independent particles, moved to HSE06's gap, without excitons, local fields, phonons or spin–orbit coupling", "program": "dft", "known_error": "We have no test on magnets, and in our tests on 54 other crystals with direct gaps over 1.2 eV, it missed the refractive index measured below the gap by 3% on average."}, "notes": ["In a magnet one shift for all transitions is crude, and those within an ion's own shell, which colour many such crystals, are missing.", "The onsets share the error of HSE06's gap. In our tests on 44 magnetic insulators of 3d metals, HSE06 missed the measured gap, mostly an edge of absorption, by 0.7 eV on average, and was usually too wide.", "The remaining notes are on the crystal's structure and ground state.", "In our tests on oxides, the gap in r²SCAN with a U missed measured ones by 0.5 eV on average, and was about as often too wide as too narrow.", "r²SCAN+U can choose the wrong magnetic order, or give one to a crystal that really has none."], "caution": "The crystal's structure or ground state is in some doubt; see the notes after the results.", "structure": {"cell": {"a": 4.906, "c": 21.037}, "sites": [["Ca", "3a", 0, 0, 0], ["Co", "3b", 0, 0, 0.5], ["Se", "6c", 0, 0, 0.2476], ["O", "6c", 0, 0, 0.3258], ["O", "18f", 0.009, 0.3277, 0.7742]], "relaxed_in": "r²SCAN+U (U = 2.3 eV on Co)", "starting_structure": "a calculated one from the Alexandria database"}, "values": {"refractive_index_at_long_wavelengths": 1.86, "electronic_permittivity": 3.46, "refractive_index_at_589_nm": 1.89, "refractive_index_at_589_nm_by_polarisation": {"across c": 1.91, "along c": 1.85}, "birefringence_at_long_wavelengths": 0.053, "birefringence_at_589_nm": 0.058, "abbe_number": 40, "onset_of_direct_absorption_at_1_per_μm_eV": 5.14, "onset_above_band_gap_eV": 0.95, "onset_of_direct_absorption_at_10_per_μm_eV": 5.72, "direct_absorption_at_589_nm_per_μm": 0, "efficiency_of_an_ideal_solar_cell_0.5_μm_thick_by_direct_absorption_percent": 0.0}, "ground_state": {"method": "r²SCAN+U", "program": "dft", "energy_above_hull_meV_per_atom": 94, "magnetic_order": "ferromagnetic", "kind_of_order_is_decided_in_this_method": false}, "notes_on_the_results": {"notes": ["Every transition is moved up by 0.85 eV, which makes the least direct gap 4.47 eV, as in HSE06. The band gap in HSE06 is 4.19 eV, and without a phonon or the flip of a spin nothing is absorbed between the two.", "The transition across r²SCAN+U's least direct gap, at Γ, is forbidden or nearly so: its Kane energy 2|p|²/m is under 0.01 eV. The first transition at that point whose mean Kane energy is 1 eV or more lies 0.79 eV higher.", "Direct absorption that is under 1 per μm, but can still matter in a thick piece, begins at the least direct gap of 4.47 eV.", "Some polarisation reaches 1 per μm at 4.86 eV, and at 5.31 eV all of them do, a spread of 0.45 eV. By axis, it is first reached at 4.86 eV across c and 5.31 eV along c. In between, the strongest absorption falls back to 0.80 per μm, at 4.98 eV.", "Up to 11 eV, the mean ε₂, smoothed by 0.1 eV, has peaks of 2.5 at 6.9 eV, 3.8 at 8.7 eV and 3.4 at 10.1 eV.", "The remaining notes are on the crystal's structure and ground state.", "The magnetic order is undecided, since the lowest states are too close to rank with confidence."]}, "run_times": {"this_property": ["HSE06 single point (12 atoms, 32 k-points, spin-polarised): 20 s on 16 vCPUs (AMD EPYC).", "r²SCAN+U single point with independent-particle optics (12 atoms, 256 k-points, 99 bands, k·p interpolation between the k-points, spin-polarised): 29 s on 16 vCPUs (AMD EPYC).", "r²SCAN+U single point with independent-particle optics (12 atoms, 256 k-points, 1 k-point for the optics, 31 empty bands, spin-polarised): 21 s on 16 vCPUs (AMD EPYC).", "Together these used 19 vCPU-minutes."]}}